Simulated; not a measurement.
{"formula": "Sb2TeS5", "space_group": "Cmcm", "property": "relaxed structure and formation energy", "method": {"name": "r²SCAN+rVV10", "program": "our DFT code", "known_error": "On layered crystals in our tests, it missed measured formation enthalpies by 0.08 eV per atom and volumes by 1.9% on average. Its competing phases and elements may have used any of our builds. Put on one zero, their energies agreed within 0.13 meV per atom in nine of ten, but about one magnetic run in fifty ended in another state."}, "notes": ["A learned potential took the relaxation's first steps, and DFT finished it. No distortion of lower symmetry was looked for, except any that an order of spins or orbitals brings, so the crystal may be unstable against one.", "The values with spin–orbit coupling rest on a further run, with no atom moved. All the others leave it out. In our tests on six compounds, our DFT code and VASP differed by 0.01 eV per atom on average in the coupling's effect on the formation energy.", "The hull is built from a list of measured and predicted phases of these elements, in the same method. Most of those were relaxed by a learned potential and then loosely by DFT, which in a few left the potential's cell as it was.", "A label such as S1 counts that element's sites, in the structure's order.", "The formation energy is relative to rhombohedral Sb, trigonal Te and orthorhombic S₈.", "Our list of phases has no other structure of this formula, so none was compared.", "Without spin–orbit coupling, a narrow gap in r²SCAN+rVV10 of a compound of Sb, Te, Hg or Tl can be too wide as well as too narrow."], "caution": "Some of these results are doubtful; see the notes after them.", "values": {"formation_energy_eV_per_atom": -0.079, "energy_above_hull_meV_per_atom": 120, "cohesive_energy_eV_per_atom": 3.01, "band_gap_eV": 0.42, "gap_is_direct": false, "least_direct_gap_eV": 0.54, "density_g_per_cm3": 3.69, "volume_Å3_per_atom": 29.87, "magnetic_order": "none", "formation_energy_with_spin_orbit_eV_per_atom": -0.069, "band_gap_with_spin_orbit_eV": 0.4, "least_direct_gap_with_spin_orbit_eV": 0.53, "dimensions_of_bonding": 2, "is_polar": false, "nearest_neighbours_Å": {"Te–S": 2.36, "Sb–S": 2.46}, "neighbours": {"Sb": "6 S (5 at 2.46 to 2.88 and 1 at 3.30 Å)", "Te": "4 S (2 at 2.36 and 2 at 2.75 Å, the nearest two 95° apart)", "S1": "2 Te at 2.75 Å and 2 Sb at 2.88 Å", "S2": "1 Te at 2.36 Å and 2 Sb at 2.66 and 3.30 Å", "S3": "3 Sb (1 at 2.46 and 2 at 2.72 Å)"}, "shortest_distances_of_other_pairs_Å": {"Sb–Sb": 3.92}, "lowest_mixture_of_other_formulas": [{"formula": "Sb2S3", "space_group": "Pnma", "share_of_atoms": 0.625, "formation_energy_eV_per_atom": -0.319, "structure_is_from": "the Materials Project"}, {"formula": "S", "share_of_atoms": 0.25}, {"formula": "Te", "share_of_atoms": 0.125}], "energy_above_that_mixture_meV_per_atom": 120}, "structure": {"cell": {"a": 5.376, "b": 14.383, "c": 12.362}, "sites": [["Sb", "8f", 0, 0.1677, 0.0648], ["Te", "4c", 0, 0.8305, 0.25], ["S", "4c", 0, 0.289, 0.25], ["S", "8f", 0, 0.0589, 0.609], ["S", "8f", 0, 0.3082, 0.5488]], "relaxed_in": "r²SCAN+rVV10", "before_relaxation": {"source": "a calculated one from the Alexandria database", "space_group": "Cmcm", "cell": {"a": 5.438, "b": 14.385, "c": 12.655}, "sites": [["Sb", "8f", 0, 0.1675, 0.0602], ["Te", "4c", 0, 0.8291, 0.25], ["S", "4c", 0, 0.2794, 0.25], ["S", "8f", 0, 0.0583, 0.6115], ["S", "8f", 0, 0.3093, 0.5523]]}}, "notes_on_the_results": {"notes": ["With a gap as narrow as this crystal's, r²SCAN+rVV10 can put the wrong valley lowest, as it does in Ge.", "Through its 6 S, Sb shares edges with 3 Sb, and corners with 3 Sb (Sb–S–Sb 105 to 163°) and 4 Te. Through its 4 S, Te shares corners with 8 Sb and 2 Te (Te–S–Te 155°).", "The strongest bonds, judged by their lengths, form layers, and the shortest contact between those is S–S at 3.18 Å.", "No moments survive from a start with parallel spins.", "The band gap is indirect, from a point near k = (0.4, 1, 0) to a point near k = (0.51, 0.12, 0). At their nearest, the two edges' k-points lie 0.12 Å⁻¹ apart. The least direct gap lies at a point near k = (0.52, 0.13, 0). Here k is in the reciprocal axes of the conventional cell.", "Spin–orbit coupling changes the gap by at most a third, and on average narrows the direct gaps by under a third of the least one, so the bands are taken not to be inverted by it."]}, "run_times": {"relaxation_and_ground_state": ["The learned potential PET-MAD, first guess at the structure, which DFT may not use (16 atoms): 12 s on 4 vCPUs (AMD EPYC).", "Our DFT code, r²SCAN+rVV10 single point, 2 runs (16 atoms, 24 k-points): 13 s (spin-polarised) and 13 s on 4 vCPUs (AMD EPYC).", "Our DFT code, r²SCAN+rVV10 relaxation, 2 runs (16 atoms): 17 s (80 k-points, 7 steps) and 20 s (48 k-points, 10 steps) on 16 vCPUs (AMD EPYC).", "Our DFT code, r²SCAN+rVV10 single point with band energies, 3 runs (16 atoms, 72 k-points): from 7 s (bands at 20 k-points) to 12 s (bands at 23 k-points) on 16 vCPUs (AMD EPYC), summing to 30 s.", "Our DFT code, r²SCAN+rVV10+SOC single point with band energies, 2 runs (16 atoms, 24 k-points): 16 s (bands at 14 k-points) and 36 s (with a search for the band edges over many further k-points) on 16 vCPUs (AMD EPYC).", "Together these used 34 vCPU-minutes."]}}